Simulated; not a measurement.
{"formula": "Ag7BiSe6", "space_group": "R3", "property": "electric field gradients and quadrupole couplings", "method": {"name": "r²SCAN", "program": "dft", "known_error": "In our tests on 74 crystals, 83 quadrupole couplings of various elements lay typically 10% from the measured ones, and within 25% four times in five, though small ones can be far off."}, "notes": ["The gradients are for atoms at rest. Vzz is the tensor's principal value of largest size. A coupling is the size of eQVzz/h, for the isotope's tabulated quadrupole moment Q (Stone, IAEA, INDC(NDS)-0833, 2021, and for Bi arXiv:2503.19488). A site's number counts its element's sites in the structure's order. The gradients are calculated with harder PAW data than usual, which can change the gradients at elements other than Bi by about a tenth.", "Spin–orbit coupling is left out, which can move the gradients at and beside Bi. In our tests it moved some heavy elements' by next to nothing, and Bi's in Bi₂Se₃ by over half."], "caution": "Some of these results are doubtful; see the notes after them.", "values": {"sites": {"Ag1": {"Vzz_1e21_V_per_m2": -1.05, "asymmetry": 0.0}, "Ag2": {"Vzz_1e21_V_per_m2": -2.02, "asymmetry": 0.92}, "Ag3": {"Vzz_1e21_V_per_m2": -4.84, "asymmetry": 0.45}, "Bi": {"Vzz_1e21_V_per_m2": -2.92, "asymmetry": 0.0, "Vzz_axis": "along c", "isotope": "209Bi", "quadrupole_coupling_size_MHz": 29.8, "highest_NQR_line_MHz": 4.96}, "Se1": {"Vzz_1e21_V_per_m2": -9.04, "asymmetry": 0.67}, "Se2": {"Vzz_1e21_V_per_m2": -12.3, "asymmetry": 0.86}}}, "structure": {"cell": {"a": 7.359, "c": 21.269}, "sites": [["Ag", "3a", 0, 0, 0], ["Ag", "9b", -0.007, 0.3435, 0.4482], ["Ag", "9b", 0.0984, 0.6759, 0.2008], ["Bi", "3a", 0, 0, 0.3179], ["Se", "9b", 0.0081, 0.6642, 0.0658], ["Se", "9b", 0.019, 0.4019, 0.5754]], "relaxed_in": "r²SCAN", "starting_structure": "a calculated one from the Alexandria database"}, "ground_state": {"method": "r²SCAN", "program": "dft", "energy_above_hull_meV_per_atom": 88, "magnetic_order": "none"}, "notes_on_the_results": {"notes": ["By Löwdin's projections, Bi's p orbital along the axis of Vzz holds 0.78 electrons, and the two across it 0.76 each on average. These counts move charge from anions to cations, so they compare only between sites with like neighbours, and to about 0.03 electron. In our tests an imbalance of under 0.2 electron followed the gradient poorly.", "At Ag1, Ag2, Ag3, Se1 and Se2, a coarser mesh of k-points may change the gradient by up to a quarter, or by 0.04 × 10²¹ V/m² where it is small.", "Where the asymmetry is near 1, Vzz's sign and axis say little.", "The remaining notes are on the crystal's structure and ground state.", "The ground state's Fermi level lies about 0.3 eV below a gap of about 1.0 eV, with 2 holes between them for every 14 atoms."]}, "run_times": {"this_property": ["r²SCAN single point with electric field gradients, 2 runs (14 atoms, 800 eV cutoff): 60 s (320 k-points) and 82 s (675 k-points) on 16 vCPUs (AMD EPYC).", "r²SCAN single point (14 atoms, 320 k-points): 34 s on 16 vCPUs (AMD EPYC).", "Together these used 47 vCPU-minutes."]}}